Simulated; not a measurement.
{"formula": "Pt3CuB", "space_group": "R-3m", "property": "optical response and colour of a metal", "method": {"name": "r²SCAN", "program": "dft", "known_error": "In our tests on 21 metals, its reflectance near 633 nm missed the measured one by 4 percentage points in the median, but by 19 to 28 in copper, TiN and AuAl₂, and in an earlier test by 38 in VN."}, "notes": ["The spectrum is that of independent particles, without local fields or spin–orbit coupling. The free electrons' damping isn't calculated, but taken as 0.1 eV. The transitions between bands are smeared by 0.1 eV, and their lifetimes, which would smooth peaks and dips, are left out.", "A reflectance is a flat surface's at normal incidence, and the colour is that of its mirror reflection in daylight. They and ε are means over polarisations. The film is free-standing and has that mean ε, and the sunlight is AM1.5G. The sphere is far smaller than the wavelength, and a value for a range is a mean over photon energy.", "r²SCAN puts the filled d bands of Cu too high, so any transitions from them begin too low, in a true metal by some tenths of an eV.", "The lowest plasmon is taken as the first energy at which ε₁ rises through zero with an ε₂ under 2, or under 5 if that zero is sharp. The strongest peak of energy loss can lie far higher. Over 8 eV ε₁ often grazes zero, so the plasmon can be many eV wide, and another zero could have counted. Its energy hasn't been tested against measurement."], "caution": "The crystal's structure or ground state is in some doubt; see the notes after the results.", "structure": {"cell": {"a": 5.51, "c": 15.778}, "sites": [["Pt", "18h", 0.1664, 0.8336, 0.4242], ["Cu", "6c", 0, 0, 0.0991], ["B", "6c", 0, 0, 0.3331]], "relaxed_in": "r²SCAN", "starting_structure": "a calculated one from the Alexandria database"}, "values": {"unscreened_plasma_energy_of_free_electrons_eV": 5.34, "polarisation_of_plasmon_and_onset": "none, as they are those of the mean ε", "lowest_plasmon_eV": 20.87, "interband_onset_eV": null, "reflectance_percent": {"450 nm": 48, "550 nm": 56, "633 nm": 62, "650 nm": 63}, "permittivity_at_633_nm": {"ε1": -8.2, "ε2": 17}, "interband_ε2": {"0.5 eV": 54, "0.75 eV": 53, "1 eV": 34, "1.25 eV": 30, "1.5 eV": 29, "2 eV": 16, "3 eV": 12, "5 eV": 6.4}, "plasmonic_quality_−ε1/ε2_at_633_nm": 0.49, "colour_CIELAB": {"L*": 80, "a*": 2, "b*": 7, "C*": 8}, "sunlight_absorbed_by_an_opaque_piece_percent": 36, "daylight_through_a_10_nm_film_percent": 29, "width_of_hyperbolic_range_eV": 0.0, "absorption_of_a_small_sphere_in_water_um2_per_um3": {"400 to 700 nm": 19, "700 to 1350 nm": 4.5}, "mean_interband_ε2_from_800_to_2500_nm": 39}, "ground_state": {"method": "r²SCAN", "program": "dft", "energy_above_hull_meV_per_atom": 14, "magnetic_order": "none"}, "notes_on_the_results": {"notes": ["The mean ε₁ first rises through zero at 5.32 eV, but with an ε₂ of 5.9 that is too damped to count as a plasmon. The lowest zero that is sharp, or has little loss, is the plasmon at 20.87 eV.", "The mean ε₂ of the transitions between bands is already over 1 at 0.3 eV, the lowest energy that is looked at, so no onset is given. A clear window, in which it stays under 1 just above the plasmon, is looked for only where the plasmon lies under 5 eV.", "At 633 nm, depending on the polarisation, it reflects 61% across c and 65% along c, a contrast of 5 points by the unrounded values.", "The absorption of a small sphere of it in water has no strong, clear peak between 0.5 and 5 eV, but rises to 66 μm² per μm³ by 5 eV. The sphere's plasmon needs ε₁ near −3.5 and a small ε₂.", "From 4.92 eV to 5.59 eV, ε₁ is negative for one polarisation and positive for another. But to count as hyperbolic it has to be larger in size than ε₂ in both, and no such range is 0.05 eV wide. Within that stretch it comes nearest at 5.25 eV, where ε is −0.28 + 6.3i across c and 0.25 + 5.6i along c.", "The remaining notes are on the crystal's structure and ground state.", "Another structure of this formula, one from OQMD in space group C2/m, lies 12 meV per atom below the crystal."]}, "run_times": {"this_property": ["r²SCAN single point with independent-particle optics (10 atoms, 448 k-points, 151 bands, k·p interpolation between the k-points): 89 s on 4 vCPUs (AMD EPYC)."]}}